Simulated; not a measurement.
{"formula": "Na3Mn2CrSe6", "space_group": "C2/m", "property": "orbital make-up of the electronic states", "method": {"name": "r²SCAN, with Löwdin's projections of the states", "program": "our DFT code", "known_error": "In our tests on 61 crystals, our DFT code and VASP agreed within 0.05 eV on a centre and 1 point on a share nine times in ten, but another choice of orbitals often changes a share by 10 to 60% of itself, and typically moves a centre by 0.1 eV, or by 0.3 for an early metal's d and 0.7 for a metal's p."}, "notes": ["Our DFT code projects the states on free atoms' orbitals, made orthogonal by Löwdin's method, and our own script averages over energy, so counts and shares are approximate.", "A shell's centre is the mean energy of the middle 80% of its filled states, over all its element's atoms, and its marks are the means around their 10% and 90% points. Its count includes its share of the bonds, so a formally empty shell has one too.", "Energies are from the Fermi level, and states are counted down to −12 eV, or −17 for Cr 3d and Se 4p. A shell may have gaps between its marks, so its centre is a mean and needn't be a level. Weight in a distant band can pull a mark far out, and the centre too.", "Densities of states are of both spins, and are converged to about 5%, except beside narrow peaks and in dips. Those at the Fermi level are averaged over about 0.1 eV, so beside a steep edge they take in its tail.", "The rest of the states lies in shells that aren't named, such as most elements' outer s, or in no orbital, as between the atoms. Most metals' empty p shells aren't projected on, so their neighbours' counts and shares take in part of that weight.", "These states are calculated without spin–orbit coupling, which would split Se 4p.", "The remaining notes are on the crystal's structure and ground state.", "Without a U, r²SCAN can turn an insulating sulfide or selenide with moments into a metal, as r²SCAN did GaV₄S₈ in our tests, though most such metals had no gap in HSE06 either.", "r²SCAN can give a metal moments that are too large, or that the real one lacks, and can choose the wrong order."], "values": {"filled_shells": {"Mn 3d": {"electrons_per_atom": 5.3, "centre_eV": -3.46, "lower_mark_eV": -4.6, "upper_mark_eV": -1.8}, "Cr 3d": {"electrons_per_atom": 4.7, "centre_eV": -2.42, "lower_mark_eV": -4.8, "upper_mark_eV": -1.3}, "Se 4p": {"electrons_per_atom": 4.9, "centre_eV": -2.88, "lower_mark_eV": -4.7, "upper_mark_eV": -1.0}}, "states_at_the_fermi_level_per_eV_per_atom": 0.32, "mean_states_per_eV_per_atom_in_ranges_from_the_fermi_level": {"−1.5 to 0 eV": 0.36, "−0.3 to 0 eV": 0.35, "0 to 0.3 eV": 0.39, "0 to 1.5 eV": 0.17}, "shares_at_the_fermi_level_percent": {"Se 4p": 68, "Mn 3d": 23, "Cr 3d": 4, "the rest": 6}, "states_at_the_fermi_level_per_eV_per_atom_of_its_element": {"Mn 3d": 0.44, "Cr 3d": 0.14, "Se 4p": 0.43}}, "structure": {"cell": {"a": 6.555, "b": 11.356, "c": 7.169, "beta": 107.8}, "sites": [["Na", "2a", 0, 0, 0], ["Na", "4g", 0, 0.3308, 0], ["Mn", "4h", 0, 0.1663, 0.5], ["Cr", "2d", 0, 0.5, 0.5], ["Se", "4i", 0.2421, 0, 0.7055], ["Se", "8j", 0.2318, 0.3367, 0.7057]], "relaxed_in": "r²SCAN", "starting_structure": "a calculated one from the Alexandria database"}, "ground_state": {"method": "r²SCAN", "program": "our DFT code", "energy_above_hull_meV_per_atom": 6, "magnetic_order": "ferromagnetic"}, "notes_on_the_results": {"notes": ["Within 1.5 eV of the Fermi level the density of states, per eV and atom and averaged over about 0.1 eV, is highest (0.86) at the lower end of that range. Unaveraged, it is under 0.002, as in a gap or a very light band, from about +0.52 to +1.22 eV."]}, "run_times": {"this_property": ["Our DFT code, r²SCAN single point with density of states (12 atoms, 245 k-points, 1,440-point k-mesh for the density of states, spin-polarised): 3.2 min on 16 vCPUs (Intel Xeon)."]}}